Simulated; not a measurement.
{"formula": "LaAu4Ge2", "space_group": "Cmmm", "property": "Bader charges", "method": {"name": "r²SCAN, with Bader's analysis of the density", "program": "our DFT code", "known_error": "In our tests on over 100 crystals, our DFT code's and VASP's mean charges of an element differed by 0.01 e in the median, and by about 0.3 e at most, in perchlorates, where our DFT code's match a calculation with all the electrons."}, "notes": ["A Bader charge is not an oxidation state: in a salt it's usually smaller, and in an alloy it also counts how the atoms share the space.", "Our own script averages the atoms' charges, and gives any maximum of the density on a bond between two like atoms of a non-metal or metalloid to those atoms.", "Electrons between the atoms, as in an electride, count as an atom's unless the density has a maximum there.", "The values leave out spin–orbit coupling."], "structure": {"cell": {"a": 4.5, "b": 13.901, "c": 4.494}, "sites": [["La", "2a", 0, 0, 0], ["Au", "4i", 0, 0.3187, 0], ["Au", "4j", 0, 0.178, 0.5], ["Ge", "4j", 0, 0.4098, 0.5]], "relaxed_in": "r²SCAN", "starting_structure": "a calculated one from the Alexandria database"}, "values": {"mean_charges_e": {"La": 1.67, "Au": -0.45, "Ge": 0.06}, "mean_basin_volumes_Å3": {"La": 22.0, "Au": 21.1, "Ge": 17.1}}, "ground_state": {"method": "r²SCAN", "program": "our DFT code", "energy_above_hull_meV_per_atom": 13, "magnetic_order": "none"}, "run_times": {"this_property": ["Our DFT code, r²SCAN single point with Bader charges (7 atoms, 648 k-points): 26 s on 4 vCPUs (AMD EPYC)."]}}